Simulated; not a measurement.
{"property": "binding of a point defect to a dislocation", "host": "AlSb", "host_structure": "zinc-blende", "dislocation": "30° Shockley partial", "burgers_vector": "1/6⟨112⟩, 2.52 Å long", "line": "⟨110⟩", "glide_plane": "{111}", "core": "Sb core", "form": "glide set, with its core atoms paired along the line", "defect": "N in place of Sb", "series": ["Substitutes for Sb, and its vacancy, at the 30° Shockley partial (Sb core) in AlSb, by defect", "N in place of Sb at the dislocations of AlSb, by dislocation"], "definition": "The defect's energy in the perfect crystal less that at its best place found at the core, each over the same cell without it, so that a positive value means attraction. The defect is defined by the atoms added and removed, and may take any shape. The main value has the Fermi level at the middle of each method's own gap, and on each side the charge that HSE06 makes stable there, among those found. The cores' own bands keep their filling.", "cell": "A periodic cell of 576 atoms, 17.5 Å long along the line, has two straight dislocations of opposite sign, joined by a ribbon of intrinsic stacking fault. Each lies 21 Å from the nearest other, and the cell was strained to cancel its mean stress, except along the line. The two cores are chemically unlike, and can carry opposite charges, which shifts each one's electrostatic potential. One dislocation takes the defect.", "method": "Plane-wave PAW DFT in our DFT code, at 0 K, with no vibrations or spin–orbit coupling. Every run has a cutoff of 330 eV (the middle of its fade, and below the program's default for many elements), with our DFT code's larger frozen core for Sb, and Gaussian smearing of 0.01 eV. r²SCAN relaxed the structures, at its own lattice. The values in HSE06 and a dielectric-dependent r²SCAN hybrid (9.7% exact exchange, which is 1/ε∞ in r²SCAN) are single points on those. Each supercell's energy follows our DFT code's search for lower electronic states, magnetic ones included. The reference is a perfect supercell of 576 atoms with the same length along the line. Forces are under 0.02 eV/Å, at the k-point (¼, ¼, ¼). Charged cells have Kumagai and Oba's correction, with r²SCAN's static permittivity (a mean of 11.6), and the two cells are aligned by the potential at the atoms farthest from the cores. A charge counts only where our own test finds its carriers bound to the defect, and not spread through the cell or along a core. A carrier that only a hybrid's own relaxation would trap is missed.", "search": "At the core the learned potential PET-MAD made 62 relaxations, from unlike sites and from random leaps. At each charge of the main search another learned potential relaxed 42 starts. DFT relaxed 16 structures: the lowest of those and some sites picked for their strain or bonding, and at other charges its own lowest and some with a bond opened. The perfect crystal was searched likewise, with 13 in DFT.", "known_errors": "This kind of calculation missed its small check against measurements. In Si, r²SCAN binds neutral O 44% and neutral B 90% more strongly than measured, and neutral Au 53% more weakly, though measurements average over sites. A weaker check of sites, mostly against images of nitride alloys, passed with 9 of 10: in eight cases in GaN, AlN and diamond (four from one experiment) r²SCAN puts the solute on the observed side of the core, as its size alone would, and in GaN it picks the dislocation that gathers more Al, but not the one that gathers more Mg. Binding energies in other hosts, and the charge levels, are unchecked. In 15 repeats, a cell with 1.8 times the atoms changed r²SCAN's binding by 0.025 eV (3%) on average, and by up to 0.08 eV (20%) for a charged dopant in GaAs. In 5, a longer line changed it by 0.016 eV (1%) on average. In 29 random cases, two searches from different seeds, one twice as wide and neither with exchanges of atoms, gave main values within 0.05 eV in 25. For a vacancy and an interstitial in SiC they differed by 0.6 and 0.7 eV (19 and 66%). In 6 cases the energy at some charge differed by over 0.1 eV, so the other charges and the levels are less sure. On 67 bindings in 14 semiconductors, r²SCAN in VASP differed by 0.024 eV (2%) on average, and at most by 0.18 eV (43%), for Cu in InP. That leaves out five in which VASP ended in another spin state, and those in which it gave no value. In 58 tests of r²SCAN, PBEsol and RPBE on small cells, these settings gave forces within 0.5% of those at 600 eV with the default cores.", "doubts": ["A charged defect's binding here includes the electrostatic potential of a charged line, which depends on the distance to the other core, and in a real crystal on its screening.", "Some of these results are doubtful; see the notes after them."], "charge": {"at_the_core": -2, "in_the_perfect_crystal": 0}, "binding_energy_eV": {"r²SCAN": 1.69, "HSE06": 1.55, "dielectric-dependent r²SCAN hybrid": 1.72}, "agreement": "All find attraction. They span 0.17 eV, or 10% of their mean size.", "by_charge": {"+2": {"r²SCAN at the core": "leaves holes in a band", "r²SCAN in the perfect crystal": "leaves holes in a band"}, "0": {"r²SCAN at the core": "4 Al at 1.99–2.03 Å, 0.0 μB", "r²SCAN in the perfect crystal": "4 Al at 2.04–2.05 Å, 0.0 μB", "binding_eV": {"r²SCAN": 0.82, "HSE06": 0.84}}, "−1": {"r²SCAN at the core": "not calculated", "r²SCAN in the perfect crystal": "4 Al at 2.02 Å, 1.0 μB"}, "−2": {"r²SCAN at the core": "3 Al at 1.85–1.86 Å, 0.0 μB", "r²SCAN in the perfect crystal": "3 Al at 1.83–1.85 Å, 0.0 μB", "binding_eV": {"r²SCAN": 2.53, "HSE06": 2.51}}}, "charge_levels": {"about": "Transitions between the charges that count, in eV above the perfect crystal's valence edge, so with no shallow, hydrogen-like ones. HSE06 has only the charges that r²SCAN makes stable, or nearly so, in or near its gap, at the core or in the crystal. The core's are given only within the window in which the clean core stays neutral, as judged by the clean array's bands and by opening a bond to trap two carriers.", "r²SCAN": {"crystal's_gap": 1.52, "in_the_perfect_crystal": {"0/−2": 1.18}, "window": [0.14, 0.78], "at_the_core": {"0/−2": 0.32}, "binding_eV_with_the_Fermi_level_at_the_window's_ends": [0.82, 1.73]}, "HSE06": {"crystal's_gap": 1.79, "in_the_perfect_crystal": {"0/−2": 1.38}, "window": [0.14, 1.01], "at_the_core": {"0/−2": 0.54}, "binding_eV_with_the_Fermi_level_at_the_window's_ends": [0.84, 1.78]}}, "by_place": {"about": "r²SCAN's binding at each unlike place that it relaxed, with the charge 0 there and in the perfect crystal. It leaves out 4 where the defect didn't hold that charge or the other dislocation changed, which may be lower.", "columns": ["x from the core's middle (Å)", "y", "the clean site's volume (% over the crystal's)", "nearest atoms", "binding (eV)"], "rows": [[1.1, -4.6, -4.5, "4 Al at 1.99–2.03 Å", 0.82], [10.7, 9.8, 0.0, "4 Al at 2.04–2.05 Å", -0.01, "between the dislocations"]]}, "structures_in_r²SCAN": {"about": "Of the main states. Atoms are given in Å from the guest, with z along the line, and at the core y normal to {111}. The crystal's nearest neighbours are 2.68 Å apart. A Löwdin charge depends on its basis, and suits only a comparison of the two places.", "clean_core": {"period_ang": 8.74, "in_8.74_ang_of_line": {"rings_of_3_4_5_or_7_atoms": {"5": 3}, "atoms_without_their_four_usual_neighbours": {"Sb bonded to 3 Al and 1 Sb": 2}}, "shortest_and_longest_bonds_ang": {"Al–Sb": [2.63, 2.77], "Sb–Sb": [2.93, 2.93]}, "least_and_greatest_bond_angle_deg": [92, 124]}, "at_the_core": {"ang_from_the_core's_middle": 1.1, "side": "the extra half-plane's (compressed)", "clean_site's_Voronoi_volume_percent_over_the_crystal's": 7.6, "clean_site's_neighbours": {"Al": 3, "Sb": 1}, "electron's_potential_energy_at_the_clean_site_over_the_far_atoms'_eV": -0.57, "nearest_atoms": "3 Al at 1.85–1.86 Å", "ang_off_its_site": 0.71, "host_atoms_that_moved_over_0.3_bonds": 3, "Lowdin_charge_e": -1.02, "moment_added_to_the_cell_muB": 0.0, "charge_correction_eV": 0.22, "atoms": ["N 0.00 0.00 0.00", "Al -1.62 0.84 0.30", "Al 1.63 0.83 -0.32", "Al -0.03 -1.86 0.00", "Sb 3.33 0.23 1.77", "Sb -3.33 0.24 -1.78", "Sb 1.12 -3.18 2.11", "Sb 1.12 -3.14 -2.18", "Sb -2.41 -3.22 0.19", "Sb -1.81 3.60 0.84", "Sb 1.88 3.57 -0.87", "Sb -3.31 0.26 2.47", "Sb 3.33 0.27 -2.49", "Al -2.17 1.11 -4.04", "Al 2.23 1.11 4.07", "Al 3.65 -2.41 1.96"]}, "in_the_perfect_crystal": {"nearest_atoms": "4 Al at 2.04–2.05 Å", "ang_off_its_site": 0.0, "host_atoms_that_moved_over_0.3_bonds": 0, "Lowdin_charge_e": -0.92, "moment_added_to_the_cell_muB": 0.0, "relaxation_volume_from_the_cell's_pressure_ang3": -57.9, "atoms": ["N 0.00 0.00 0.00", "Al 0.00 -2.04 0.00", "Al 1.92 0.68 0.00", "Al -0.96 0.68 1.67", "Al -0.96 0.68 -1.67", "Sb 1.20 -3.40 2.08", "Sb 1.20 -3.40 -2.08", "Sb 3.61 0.01 -2.08", "Sb 3.61 0.01 2.08", "Sb -3.60 0.00 2.09", "Sb -1.20 3.40 2.09", "Sb 2.41 3.40 0.00", "Sb -2.40 -3.41 0.00", "Sb -3.60 0.00 -2.09", "Sb -1.20 3.40 -2.09", "Sb -0.01 0.01 4.19", "Sb -0.01 0.01 -4.19"]}}, "notes_on_the_results": {"doubts": ["Atoms over two bonds from the defect moved by up to 1.3 Å, so the core has shifted or been rebuilt, and the value holds for one defect in each 17 Å of line."]}, "run_times": ["r²SCAN relaxation of the host alone in the dipole's cell, with a search for lower electronic states, in our DFT code (576 atoms): 37 s on one H100.", "a search of a defect's sites and shapes, with the learned potential PET-MAD, 2 runs (576 atoms): 182 to 225 s each on 16 vCPUs (AMD EPYC).", "r²SCAN relaxation of the defect in the dipole's cell, with a search for lower electronic states, in our DFT code, 16 runs (576 atoms): 37 to 207 s each on one H100.", "relaxations with a learned potential, and not DFT, 7 runs (576 atoms): 4 to 11 s each on one shared H100.", "r²SCAN relaxation of the host after the guest has left, in the dipole's cell, with a search for lower electronic states, in our DFT code, 3 runs (576 atoms): 38 to 53 s each on one H100.", "HSE06 single point of the defect in the dipole's cell, with a search for lower electronic states, in our DFT code, 2 runs (576 atoms): 70 to 75 s each on one H100.", "HSE06 single point of the host alone in the dipole's cell, with a search for lower electronic states, in our DFT code (576 atoms): 66 s on one H100.", "r²SCAN relaxation of carriers that the clean core traps, in the dipole's cell, with a search for lower electronic states, in our DFT code, 2 runs (576 atoms): 40 to 42 s each on one H100.", "HSE06 single point of carriers that the clean core traps, in the dipole's cell, with a search for lower electronic states, in our DFT code (576 atoms): 70 s on one H100.", "dielectric-dependent r²SCAN hybrid single point of the defect in the dipole's cell, with a search for lower electronic states, in our DFT code (576 atoms): 102 s on one H100.", "dielectric-dependent r²SCAN hybrid single point of the host alone in the dipole's cell, with a search for lower electronic states, in our DFT code (576 atoms): 89 s on one H100.", "r²SCAN relaxation of the host alone in the perfect supercell, with a search for lower electronic states, in our DFT code (576 atoms): 31 s on one H100.", "r²SCAN relaxation of the defect in the perfect supercell, with a search for lower electronic states, in our DFT code, 13 runs (576 atoms): 35 to 84 s each on one H100.", "HSE06 single point of the defect in the perfect supercell, with a search for lower electronic states, in our DFT code, 3 runs (576 atoms): 67 to 72 s each on one H100.", "HSE06 single point of the host alone in the perfect supercell, with a search for lower electronic states, in our DFT code (576 atoms): 67 s on one H100.", "dielectric-dependent r²SCAN hybrid single point of the defect in the perfect supercell, with a search for lower electronic states, in our DFT code (576 atoms): 96 s on one H100.", "dielectric-dependent r²SCAN hybrid single point of the host alone in the perfect supercell, with a search for lower electronic states, in our DFT code (576 atoms): 93 s on one H100."]}